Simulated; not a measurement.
{"material": "amorphous SiO₂/largely crystalline HfO₂ with an oxide layer of 50% Dy and 50% Ta", "family": "dipole layers between amorphous silica and largely crystalline hafnia", "design": {"dopant": "Ta", "codopant": "Dy", "share": 50}, "added_cations_1e14_per_cm2": {"Dy": 3.63, "Ta": 3.63}, "method": "Learned potentials made this structure. NEP89 quenched the two films, and PET-MAD relaxed them, and then, with every mass set to 25 u, melted the middle of the stack at 5000 K, held it at 3200 K for 4.5 ps, cooled it to 1400 K in 9 ps and then to 100 K, and relaxed it. r²SCAN in our DFT code at 500 eV (PAW, Γ point, dipole correction) then relaxed it for up to 12 steps, towards 0.12 eV/Å. Atoms tagged 0 stayed where the potentials put them, and those tagged 2 moved as one body. The undoped stacks' and crystalline oxides' values were calculated beforehand in our DFT code, with the same PAW files. A threshold shift is the vacuum step of a blank, which is the same stack with a layer of HfO₂, less this stack's. The learned potential is poor for open 4f shells, so it melted Y in place of Dy, and only the DFT relaxation tells the two apart. There Dy is trivalent, with its 4f electrons held in the core, so their levels are left out of the gap.", "check_against_measurements": "This method missed its check: for six elements, differences between mean shifts were 0.32 V off, where 0.25 was allowed and predicting no change gives 0.44. That supports a large change's direction, and not its size. The other quantities are unchecked. Measured with Dy alone, in other stacks: about −0.25 V from a 1 nm cap, of which an unknown share reached the interface (Van Elshocht et al., Journal of Vacuum Science and Technology B 27, 209, 2009).", "limits": "There is no silicon channel, gate metal or fixed charge, and the layer was put at the interface by hand. The potentials have no explicit long-range electrostatics. PET-MAD's energies favour large dipoles more than r²SCAN's do, so it probably exaggerates differences between layers. The slab's free faces can set its gap. The melt's height is fixed by an assumed volume for each oxide, which the added thickness mostly repeats.", "note": "This is one small glass. Its step scatters from glass to glass by 0.6 to 1.2 V, depending on the layer, so only the mean of many is a prediction. A state's shares are as our DFT code divides it among the atoms, and another division would give other shares.", "caution": "Some of these results are doubtful; see the notes after them.", "zero_of_the_shifts": "The blank only adds HfO₂ to HfO₂, which should shift nothing, yet its vacuum step lies 0.26 ± 0.05 V from that of the stack with no layer, for an unknown cause. So the zero of these shifts is unsure by about that much, and those from the blank were mostly more negative than the measured ones. This layer's mean shift is negative from the blank and positive from the stack with no layer, so the calculation doesn't show which way it moves a threshold.", "threshold_shift_of_all_cells_V": {"mean": -0.116, "standard_error": 0.074, "cells": 128, "mean_from_the_stack_with_no_layer": 0.149}, "r2SCAN": {"vacuum_step_hafnia_less_silica_eV": -0.859, "slab_gap_eV": 3.51, "highest_filled_state_shares": {"Si": 0.0, "O": 0.95, "Hf": 0.05, "Dy": 0.0, "Ta": 0.0}, "lowest_empty_state_shares": {"Si": 0.01, "O": 0.36, "Hf": 0.05, "Dy": 0.03, "Ta": 0.54}, "threshold_shift_V": -0.302, "largest_force_left_eV_per_angstrom": 0.086, "dopants": {"Dy": {"effective_coordination_number": 5.11, "oxygen_bond_angstrom": 2.248, "share_of_its_oxygens_on_Si": 0.26, "share_of_its_oxygens_on_Hf": 0.63}, "Ta": {"effective_coordination_number": 4.79, "oxygen_bond_angstrom": 1.933, "share_of_its_oxygens_on_Si": 0.33, "share_of_its_oxygens_on_Hf": 0.5}}, "Si_O_Si_bridges": 43, "oxygens_on_one_Si": 10, "O_O_bonds": 0}, "structure_from_the_learned_potentials": {"cell_angstrom": [10.5, 10.5, 30.0], "elements": "Si Si O O Si O Si O Si Si O O O O O O Si O O Si O O Si O O O O O Si O O O O Si O O Si Si O O Si O Si Si O O Si Si O O O O O O Si O O O O O O O Si O O Si O Si Si O O Si O O O O O O Hf O Hf O O O Hf O O O O O O O Hf O O Hf O O O Hf O Hf Hf Hf Hf O Hf O Hf Hf O Hf O O O O O Hf O O Hf Hf O O Hf Hf O O O O O O O O O Hf Hf O O O Hf O Hf Hf O Dy Dy O Ta O O O O O Dy O O O O Ta Ta O Dy O O Ta O O", "tags": "010100001110000111011110010011111110011000011100010101100011100111101110222111122111211111221222111121221221211221212112212121111211122211211112111111111111111111111111", "positions_angstrom": [[4.026, 0.804, 6.25], [8.654, 4.182, 10.478], [7.85, 9.579, 5.404], [7.373, 4.858, 9.8], [6.425, 9.243, 6.161], [7.815, 1.216, 8.617], [9.622, 6.257, 6.079], [5.628, 2.714, 8.897], [5.41, 7.071, 11.603], [4.032, 4.48, 11.91], [0.753, 6.415, 11.939], [0.784, 2.546, 5.559], [5.471, 4.987, 5.61], [0.204, 5.222, 5.378], [9.85, 6.064, 7.698], [5.586, 6.752, 10.013], [6.81, 1.907, 9.724], [1.767, 10.35, 9.886], [6.724, 6.075, 7.671], [6.903, 6.262, 9.226], [10.029, 4.358, 9.613], [3.864, 4.121, 10.363], [1.95, 4.0, 14.193], [9.876, 7.841, 5.732], [8.093, 5.905, 5.569], [1.187, 5.951, 17.388], [2.8, 4.302, 5.498], [1.184, 4.244, 7.571], [9.741, 6.276, 12.513], [9.035, 4.948, 11.882], [1.55, 6.144, 9.42], [2.781, 2.21, 8.991], [6.038, 0.742, 10.609], [4.043, 3.284, 8.98], [4.102, 6.135, 12.101], [3.598, 0.368, 7.783], [8.024, 10.09, 8.527], [1.286, 7.211, 10.617], [6.58, 6.592, 12.563], [4.524, 2.376, 6.094], [1.084, 0.961, 5.862], [5.212, 10.276, 5.777], [9.383, 9.387, 5.973], [9.012, 8.213, 10.437], [2.473, 3.242, 15.539], [2.148, 5.606, 14.544], [1.238, 4.073, 5.959], [2.177, 0.593, 8.572], [4.113, 4.438, 7.751], [5.45, 3.808, 12.403], [6.049, 7.687, 5.763], [5.4, 8.714, 11.676], [2.629, 0.649, 5.381], [8.142, 7.246, 9.526], [5.292, 10.337, 11.748], [6.734, 9.429, 7.763], [9.28, 9.691, 7.579], [1.032, 0.646, 7.45], [7.955, 2.699, 10.654], [2.853, 3.836, 12.832], [2.52, 8.185, 10.988], [10.432, 10.447, 5.28], [4.257, 4.004, 6.193], [5.996, 0.319, 13.148], [8.845, 1.534, 13.861], [2.286, 9.788, 11.333], [8.385, 9.661, 10.079], [0.467, 5.274, 8.591], [5.966, 3.874, 13.937], [0.067, 8.13, 10.048], [1.136, 9.958, 12.414], [6.55, 6.152, 6.076], [5.455, 9.843, 23.908], [7.921, 8.424, 22.565], [2.906, 9.967, 24.021], [8.078, 2.298, 16.024], [4.288, 2.696, 20.211], [0.215, 1.081, 22.076], [2.791, 1.333, 19.774], [10.428, 9.994, 24.064], [9.757, 1.42, 23.711], [9.118, 2.732, 21.21], [0.161, 8.271, 21.974], [2.957, 8.159, 15.489], [9.524, 4.758, 23.578], [0.264, 8.349, 15.459], [9.876, 4.361, 16.107], [6.231, 5.1, 18.181], [6.227, 8.258, 18.114], [10.47, 5.049, 21.804], [3.017, 6.624, 23.949], [7.945, 4.572, 22.394], [9.89, 1.391, 20.014], [0.521, 3.083, 23.858], [8.39, 6.45, 24.039], [6.677, 10.028, 22.338], [8.02, 9.596, 14.484], [9.536, 7.453, 18.272], [5.821, 2.292, 17.916], [8.777, 4.544, 20.528], [5.485, 1.368, 22.102], [5.058, 8.664, 19.742], [4.16, 8.306, 23.459], [1.85, 3.079, 22.332], [4.823, 8.94, 16.593], [2.673, 8.333, 22.045], [1.562, 10.03, 22.415], [9.526, 6.324, 14.103], [4.212, 1.12, 23.712], [0.165, 8.575, 19.613], [7.61, 6.362, 20.489], [9.582, 8.099, 23.616], [0.33, 6.51, 23.92], [7.931, 1.434, 19.133], [2.75, 4.872, 22.104], [1.332, 2.675, 20.348], [5.738, 1.81, 24.72], [5.986, 1.495, 19.85], [1.576, 10.212, 20.315], [8.608, 3.03, 24.42], [6.886, 6.398, 22.521], [5.026, 4.618, 19.786], [7.996, 0.94, 22.99], [6.86, 3.514, 20.093], [4.28, 5.007, 23.613], [2.762, 6.528, 18.639], [2.549, 1.893, 17.93], [5.369, 8.302, 21.78], [1.455, 6.952, 20.136], [3.436, 3.084, 23.782], [9.41, 9.952, 20.08], [3.129, 4.596, 18.851], [3.913, 6.106, 16.844], [5.509, 6.836, 23.895], [2.69, 1.215, 22.19], [1.644, 6.534, 22.35], [7.82, 3.029, 17.96], [5.366, 5.048, 21.886], [5.968, 4.363, 24.4], [4.404, 0.123, 19.406], [10.1, 6.597, 16.343], [3.62, 8.42, 18.186], [7.537, 6.605, 18.315], [6.797, 2.877, 23.48], [3.468, 10.438, 16.291], [10.137, 10.115, 13.882], [4.204, 1.986, 16.439], [9.0, 7.744, 12.032], [1.69, 9.52, 16.253], [5.079, 5.01, 14.662], [5.749, 2.445, 14.693], [7.574, 4.209, 14.083], [9.986, 2.52, 18.313], [3.676, 0.06, 11.704], [7.443, 7.398, 14.303], [0.879, 0.429, 15.399], [6.563, 10.048, 20.369], [4.482, 6.644, 19.836], [8.05, 6.66, 16.324], [9.151, 3.352, 14.7], [3.814, 6.41, 15.118], [0.405, 3.529, 13.847], [1.26, 3.651, 17.658], [6.044, 0.076, 16.07], [1.017, 9.341, 17.941], [7.067, 0.764, 14.659], [8.779, 4.827, 18.558], [5.398, 7.727, 15.087]]}, "structure_after_r2SCAN": {"cell_angstrom": [10.5, 10.5, 30.0], "elements": "Si Si O O Si O Si O Si Si O O O O O O Si O O Si O O Si O O O O O Si O O O O Si O O Si Si O O Si O Si Si O O Si Si O O O O O O Si O O O O O O O Si O O Si O Si Si O O Si O O O O O O Hf O Hf O O O Hf O O O O O O O Hf O O Hf O O O Hf O Hf Hf Hf Hf O Hf O Hf Hf O Hf O O O O O Hf O O Hf Hf O O Hf Hf O O O O O O O O O Hf Hf O O O Hf O Hf Hf O Dy Dy O Ta O O O O O Dy O O O O Ta Ta O Dy O O Ta O O", "tags": "010100001110000111011110010011111110011000011100010101100011100111101110222111122111211111221222111121221221211221212112212121111211122211211112111111111111111111111111", "positions_angstrom": [[4.026, 0.804, 6.25], [8.634, 4.179, 10.45], [7.85, 9.579, 5.404], [7.34, 4.836, 9.778], [6.425, 9.243, 6.161], [7.815, 1.216, 8.617], [9.622, 6.257, 6.079], [5.628, 2.714, 8.897], [5.374, 7.077, 11.542], [3.984, 4.504, 11.853], [0.724, 6.419, 11.911], [0.784, 2.546, 5.559], [5.471, 4.987, 5.61], [0.204, 5.222, 5.378], [9.85, 6.064, 7.698], [5.531, 6.749, 9.954], [6.805, 1.904, 9.719], [1.746, 10.34, 9.865], [6.724, 6.075, 7.671], [6.875, 6.249, 9.227], [10.014, 4.356, 9.592], [3.812, 4.161, 10.308], [1.867, 4.06, 14.081], [9.876, 7.841, 5.732], [8.093, 5.905, 5.569], [1.054, 6.021, 17.247], [2.8, 4.302, 5.498], [1.184, 4.244, 7.571], [9.713, 6.289, 12.48], [9.001, 4.978, 11.834], [1.551, 6.147, 9.407], [2.779, 2.206, 8.982], [6.026, 0.723, 10.569], [4.041, 3.282, 8.969], [4.058, 6.161, 12.062], [3.598, 0.368, 7.783], [8.024, 10.09, 8.527], [1.267, 7.216, 10.598], [6.564, 6.575, 12.458], [4.524, 2.376, 6.094], [1.084, 0.961, 5.862], [5.212, 10.276, 5.777], [9.383, 9.387, 5.973], [8.994, 8.213, 10.431], [2.356, 3.319, 15.438], [2.053, 5.668, 14.398], [1.238, 4.073, 5.959], [2.177, 0.593, 8.572], [4.113, 4.438, 7.751], [5.404, 3.832, 12.314], [6.049, 7.687, 5.763], [5.387, 8.718, 11.626], [2.629, 0.649, 5.381], [8.113, 7.223, 9.564], [5.263, 10.339, 11.708], [6.734, 9.429, 7.763], [9.28, 9.691, 7.579], [1.032, 0.646, 7.45], [7.951, 2.692, 10.651], [2.801, 3.849, 12.75], [2.505, 8.183, 10.963], [10.432, 10.447, 5.28], [4.257, 4.004, 6.193], [5.934, 0.34, 13.101], [8.782, 1.58, 13.765], [2.264, 9.782, 11.309], [8.376, 9.658, 10.073], [0.467, 5.274, 8.591], [5.89, 3.916, 13.858], [0.041, 8.117, 10.02], [1.11, 9.947, 12.375], [6.55, 6.152, 6.076], [5.271, 9.98, 23.729], [7.737, 8.561, 22.387], [2.721, 10.104, 23.842], [7.965, 2.323, 15.891], [4.131, 2.818, 20.036], [0.06, 1.236, 21.91], [2.637, 1.448, 19.624], [10.244, 10.131, 23.885], [9.573, 1.557, 23.532], [8.972, 2.858, 21.07], [-0.024, 8.397, 21.792], [2.864, 8.242, 15.273], [9.34, 4.894, 23.4], [0.154, 8.391, 15.333], [9.757, 4.362, 16.018], [6.085, 5.196, 18.009], [6.081, 8.358, 17.948], [10.29, 5.185, 21.63], [2.832, 6.761, 23.77], [7.761, 4.709, 22.216], [9.727, 1.493, 19.867], [0.336, 3.22, 23.679], [8.206, 6.587, 23.86], [6.492, 10.165, 22.159], [7.948, 9.654, 14.413], [9.382, 7.544, 18.124], [5.68, 2.399, 17.749], [8.595, 4.651, 20.366], [5.3, 1.505, 21.924], [4.904, 8.791, 19.559], [3.976, 8.443, 23.281], [1.666, 3.216, 22.153], [4.714, 9.006, 16.409], [2.488, 8.47, 21.866], [1.377, 10.167, 22.236], [9.461, 6.3, 14.057], [4.028, 1.257, 23.533], [-0.01, 8.682, 19.465], [7.442, 6.496, 20.312], [9.398, 8.236, 23.437], [0.146, 6.646, 23.741], [7.775, 1.56, 18.998], [2.566, 5.008, 21.926], [1.178, 2.824, 20.145], [5.553, 1.947, 24.541], [5.822, 1.617, 19.676], [1.372, 10.36, 20.145], [8.423, 3.166, 24.241], [6.702, 6.535, 22.343], [4.877, 4.741, 19.612], [7.811, 1.077, 22.812], [6.709, 3.626, 19.927], [4.095, 5.144, 23.435], [2.615, 6.643, 18.474], [2.417, 1.976, 17.776], [5.178, 8.442, 21.601], [1.306, 7.069, 19.967], [3.252, 3.221, 23.604], [9.235, 10.058, 19.914], [2.995, 4.718, 18.682], [3.788, 6.239, 16.687], [5.324, 6.973, 23.717], [2.506, 1.352, 22.012], [1.459, 6.671, 22.172], [7.686, 3.128, 17.798], [5.194, 5.165, 21.711], [5.784, 4.5, 24.221], [4.226, 0.234, 19.244], [9.973, 6.661, 16.227], [3.466, 8.535, 17.989], [7.381, 6.707, 18.152], [6.613, 3.014, 23.302], [3.361, 10.51, 16.123], [10.05, 10.152, 13.78], [4.063, 2.052, 16.29], [8.993, 7.782, 12.036], [1.6, 9.563, 16.124], [4.983, 5.036, 14.578], [5.662, 2.48, 14.588], [7.489, 4.264, 13.995], [9.826, 2.606, 18.168], [3.651, 0.055, 11.667], [7.372, 7.479, 14.188], [0.771, 0.471, 15.293], [6.394, 10.168, 20.186], [4.343, 6.763, 19.654], [7.916, 6.708, 16.176], [9.076, 3.4, 14.567], [3.721, 6.481, 14.947], [0.326, 3.607, 13.712], [1.128, 3.73, 17.565], [5.95, 0.132, 15.99], [0.886, 9.386, 17.796], [7.0, 0.824, 14.609], [8.632, 4.939, 18.395], [5.31, 7.797, 14.907]]}, "notes_on_the_results": {"known_limit": "Where our DFT code holds a lanthanide's 4f shell in the core, it uses pslibrary's PAW files with an added f projector. That projector was set by agreement with VASP, so a repeat in VASP isn't wholly independent. "}, "run_times": ["melt and quench of 2 cells with the learned potential PET-MAD, 64 runs (168 atoms): 2,017 to 6,355 s each on 4 vCPUs (AMD EPYC, Intel Xeon).", "r²SCAN relaxation in our DFT code, 128 runs (168 atoms): 111 to 1,017 s each on 16 vCPUs (AMD EPYC, Intel Xeon).", "HSE06 single point in our DFT code, 4 runs (168 atoms): 610 to 1,222 s each on 16 vCPUs (AMD EPYC, Intel Xeon)."]}